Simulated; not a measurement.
{"formula": "Mn2OF2", "space_group": "P1", "property": "electric field gradients and quadrupole couplings", "method": {"name": "r²SCAN+U (U = 1.7 eV on Mn)", "program": "dft", "known_error": "In our tests on 74 crystals, none a known magnet or with a U, 83 quadrupole couplings lay typically 10% from the measured ones, but small ones can be far off, and in four salts with nearly degenerate d orbitals Fe's Mössbauer splittings were mostly 1.6 to 3 times too large."}, "notes": ["The gradients are for atoms at rest. Vzz is the tensor's principal value of largest size. A coupling is the size of eQVzz/h, for the isotope's tabulated quadrupole moment Q (Stone, IAEA, INDC(NDS)-0833, 2021). A site's number counts its element's sites in the structure's order.", "The gradients are those of the magnetic state, whose order, uneven filling of the orbitals or slight distortion can give a site a gradient or an asymmetry that the structure's symmetry forbids. Where it makes a site's atoms differ, the largest is given. An NQR line leaves out the hyperfine field of that order, which would split it.", "The remaining notes are on the crystal's structure and ground state.", "In our tests on five chlorides and bromides, the gap in r²SCAN with a U was up to 1.5 eV too narrow. We have tested no fluoride, whose gap may be several eV too narrow.", "r²SCAN+U can choose the wrong magnetic order, or give one to a crystal that really has none."], "caution": "Some of these results are doubtful; see the notes after them.", "structure": {"cell": {"a": 8.673, "b": 8.735, "c": 8.762, "alpha": 109.5, "beta": 109.48, "gamma": 109.15}, "sites": [["Mn", "1a", 0, 0, 0], ["Mn", "1a", 0, 0.247, 0.7869], ["Mn", "1a", 0.0027, 0.7388, 0.2729], ["Mn", "1a", 0.0509, 0.4842, 0.5818], ["Mn", "1a", 0.2383, 0.7013, 0.0044], ["Mn", "1a", 0.2419, 0.4094, 0.2236], ["Mn", "1a", 0.298, 0.9558, 0.7707], ["Mn", "1a", 0.3095, 0.2619, 0.5198], ["Mn", "1a", 0.4706, 0.9525, 0.4599], ["Mn", "1a", 0.4816, 0.183, 0.2309], ["Mn", "1a", 0.5035, 0.7036, 0.7775], ["Mn", "1a", 0.5546, 0.4703, 0.0349], ["Mn", "1a", 0.7404, 0.1975, 0.0222], ["Mn", "1a", 0.7425, 0.9793, 0.2888], ["Mn", "1a", 0.7655, 0.5045, 0.7936], ["Mn", "1a", 0.7942, 0.7525, 0.5042], ["O", "1a", 0.248, 0.1767, 0.2475], ["O", "1a", 0.2924, 0.7376, 0.8055], ["O", "1a", 0.476, 0.9378, 0.2251], ["O", "1a", 0.5003, 0.2052, 0.0059], ["O", "1a", 0.5157, 0.4773, 0.7889], ["O", "1a", 0.766, 0.7469, 0.2582], ["O", "1a", 0.9701, 0.2237, -0.0007], ["O", "1a", 0.9789, 0.4685, 0.7772], ["F", "1a", -0.0049, 0.6647, 0.485], ["F", "1a", 0.0202, 0.7822, 0.0515], ["F", "1a", 0.0534, 0.2031, 0.5404], ["F", "1a", 0.0643, 0.9917, 0.7656], ["F", "1a", 0.2298, 0.6741, 0.2802], ["F", "1a", 0.2501, 0.9935, 0.5177], ["F", "1a", 0.2559, 0.4911, 0.4866], ["F", "1a", 0.2986, 0.4649, 0.0116], ["F", "1a", 0.5294, 0.941, 0.7109], ["F", "1a", 0.5448, 0.4968, 0.3404], ["F", "1a", 0.5735, 0.2408, 0.5403], ["F", "1a", 0.7479, 0.9431, 0.037], ["F", "1a", 0.7505, 0.9917, 0.5587], ["F", "1a", 0.7584, 0.7343, 0.7299], ["F", "1a", 0.8052, 0.261, 0.3157], ["F", "1a", 0.8191, 0.4648, 0.0391]], "relaxed_in": "r²SCAN+U (U = 1.7 eV on Mn)", "starting_structure": "a calculated one from the Materials Project"}, "values": {"sites": {"Mn1": {"Vzz_1e21_V_per_m2": 7.88, "asymmetry": 0.26, "Vzz_axis": "at 89° to its shortest bond (to O)", "isotope": "55Mn", "quadrupole_coupling_size_MHz": 62.8, "highest_NQR_line_MHz": 18.6}, "Mn2": {"Vzz_1e21_V_per_m2": 6.85, "asymmetry": 0.98, "isotope": "55Mn", "quadrupole_coupling_size_MHz": 54.7, "highest_NQR_line_MHz": 14.5}, "Mn3": {"Vzz_1e21_V_per_m2": -5.27, "asymmetry": 0.83, "Vzz_axis": "along a (towards a neighbouring O)", "isotope": "55Mn", "quadrupole_coupling_size_MHz": 42.1, "highest_NQR_line_MHz": 11.4}, "Mn4": {"Vzz_1e21_V_per_m2": 6.84, "asymmetry": 0.16, "Vzz_axis": "at 86° to its shortest bond (to O)", "isotope": "55Mn", "quadrupole_coupling_size_MHz": 54.6, "highest_NQR_line_MHz": 16.3}, "Mn5": {"Vzz_1e21_V_per_m2": 10.2, "asymmetry": 0.83, "Vzz_axis": "at 88° to its shortest bond (to O)", "isotope": "55Mn", "quadrupole_coupling_size_MHz": 81.0, "highest_NQR_line_MHz": 22.0}, "Mn6": {"Vzz_1e21_V_per_m2": 4.3, "asymmetry": 0.55, "Vzz_axis": "at 85° to its shortest bond (to O)", "isotope": "55Mn", "quadrupole_coupling_size_MHz": 34.3, "highest_NQR_line_MHz": 9.77}, "Mn7": {"Vzz_1e21_V_per_m2": -6.25, "asymmetry": 0.76, "Vzz_axis": "at 27° to its shortest bond (to O)", "isotope": "55Mn", "quadrupole_coupling_size_MHz": 49.9, "highest_NQR_line_MHz": 13.7}, "Mn8": {"Vzz_1e21_V_per_m2": -8.22, "asymmetry": 0.15, "Vzz_axis": "at 18° to its shortest bond (to O)", "isotope": "55Mn", "quadrupole_coupling_size_MHz": 65.6, "highest_NQR_line_MHz": 19.6}, "Mn9": {"Vzz_1e21_V_per_m2": -6.57, "asymmetry": 0.52, "Vzz_axis": "along c (towards a neighbouring O)", "isotope": "55Mn", "quadrupole_coupling_size_MHz": 52.4, "highest_NQR_line_MHz": 15.0}, "Mn10": {"Vzz_1e21_V_per_m2": 8.69, "asymmetry": 0.23, "Vzz_axis": "at 73° to its shortest bond (to O)", "isotope": "55Mn", "quadrupole_coupling_size_MHz": 69.3, "highest_NQR_line_MHz": 20.6}, "Mn11": {"Vzz_1e21_V_per_m2": -7.68, "asymmetry": 0.85, "Vzz_axis": "at 32° to its shortest bond (to O)", "isotope": "55Mn", "quadrupole_coupling_size_MHz": 61.3, "highest_NQR_line_MHz": 16.6}, "Mn12": {"Vzz_1e21_V_per_m2": 3.94, "asymmetry": 0.78, "Vzz_axis": "towards a neighbouring F", "isotope": "55Mn", "quadrupole_coupling_size_MHz": 31.4, "highest_NQR_line_MHz": 8.62}, "Mn13": {"Vzz_1e21_V_per_m2": -11.8, "asymmetry": 0.4, "Vzz_axis": "along a (towards a neighbouring O)", "isotope": "55Mn", "quadrupole_coupling_size_MHz": 94.4, "highest_NQR_line_MHz": 27.5}, "Mn14": {"Vzz_1e21_V_per_m2": -6.44, "asymmetry": 0.6, "Vzz_axis": "at 24° to its shortest bond (to O)", "isotope": "55Mn", "quadrupole_coupling_size_MHz": 51.3, "highest_NQR_line_MHz": 14.5}, "Mn15": {"Vzz_1e21_V_per_m2": -11.0, "asymmetry": 0.3, "Vzz_axis": "along a (towards a neighbouring O)", "isotope": "55Mn", "quadrupole_coupling_size_MHz": 87.6, "highest_NQR_line_MHz": 25.8}, "Mn16": {"Vzz_1e21_V_per_m2": -5.25, "asymmetry": 0.54, "Vzz_axis": "towards a neighbouring O", "isotope": "55Mn", "quadrupole_coupling_size_MHz": 41.9, "highest_NQR_line_MHz": 11.9}, "O1": {"Vzz_1e21_V_per_m2": 2.24, "asymmetry": 0.82, "isotope": "17O", "quadrupole_coupling_size_MHz": 1.39, "highest_NQR_line_MHz": 0.378}, "O2": {"Vzz_1e21_V_per_m2": 1.82, "asymmetry": 0.89, "isotope": "17O", "quadrupole_coupling_size_MHz": 1.13, "highest_NQR_line_MHz": 0.304}, "O3": {"Vzz_1e21_V_per_m2": -1.36, "asymmetry": 0.46, "isotope": "17O", "quadrupole_coupling_size_MHz": 0.839, "highest_NQR_line_MHz": 0.242}, "O4": {"Vzz_1e21_V_per_m2": -0.96, "asymmetry": 0.76, "isotope": "17O", "quadrupole_coupling_size_MHz": 0.591, "highest_NQR_line_MHz": 0.163}, "O5": {"Vzz_1e21_V_per_m2": -0.86, "asymmetry": 0.98, "isotope": "17O", "quadrupole_coupling_size_MHz": 0.533, "highest_NQR_line_MHz": 0.142}, "O6": {"Vzz_1e21_V_per_m2": -1.12, "asymmetry": 0.86, "isotope": "17O", "quadrupole_coupling_size_MHz": 0.694, "highest_NQR_line_MHz": 0.188}, "O7": {"Vzz_1e21_V_per_m2": -1.57, "asymmetry": 0.63, "isotope": "17O", "quadrupole_coupling_size_MHz": 0.969, "highest_NQR_line_MHz": 0.273}, "O8": {"Vzz_1e21_V_per_m2": 1.14, "asymmetry": 0.67, "isotope": "17O", "quadrupole_coupling_size_MHz": 0.708, "highest_NQR_line_MHz": 0.198}, "F1": {"Vzz_1e21_V_per_m2": -3.55, "asymmetry": 0.54}, "F2": {"Vzz_1e21_V_per_m2": 2.54, "asymmetry": 0.96}, "F3": {"Vzz_1e21_V_per_m2": -2.9, "asymmetry": 0.7}, "F4": {"Vzz_1e21_V_per_m2": -1.63, "asymmetry": 0.96}, "F5": {"Vzz_1e21_V_per_m2": -3.63, "asymmetry": 0.63}, "F6": {"Vzz_1e21_V_per_m2": -1.7, "asymmetry": 0.2}, "F7": {"Vzz_1e21_V_per_m2": -2.75, "asymmetry": 0.71}, "F8": {"Vzz_1e21_V_per_m2": 1.48, "asymmetry": 0.96}, "F9": {"Vzz_1e21_V_per_m2": -2.88, "asymmetry": 0.95}, "F10": {"Vzz_1e21_V_per_m2": -4.15, "asymmetry": 0.59}, "F11": {"Vzz_1e21_V_per_m2": 2.83, "asymmetry": 0.8}, "F12": {"Vzz_1e21_V_per_m2": -1.88, "asymmetry": 0.34}, "F13": {"Vzz_1e21_V_per_m2": -3.09, "asymmetry": 0.36}, "F14": {"Vzz_1e21_V_per_m2": 1.75, "asymmetry": 0.43}, "F15": {"Vzz_1e21_V_per_m2": 2.05, "asymmetry": 0.89}, "F16": {"Vzz_1e21_V_per_m2": -3.46, "asymmetry": 0.23}}}, "ground_state": {"method": "r²SCAN+U", "program": "dft", "energy_above_hull_meV_per_atom": 50, "magnetic_order": "ferrimagnetic"}, "notes_on_the_results": {"notes": ["By Löwdin's projections, Mn13's d orbitals hold 5.21 electrons, and dxy + dx²−y² − (dxz + dyz)/2 − dz² is −0.06, with z along the axis of Vzz; Mn15's d orbitals hold 5.21 electrons, and dxy + dx²−y² − (dxz + dyz)/2 − dz² is −0.06, with z along the axis of Vzz; Mn5's d orbitals hold 5.24 electrons, and dxy + dx²−y² − (dxz + dyz)/2 − dz² is +0.07, with z along the axis of Vzz. These counts move charge from anions to cations, so they compare only between sites with like neighbours, and to about 0.03 electron. A positive imbalance makes Vzz more positive, but uneven p orbitals, which aren't counted, often outweigh it.", "Where the asymmetry is near 1, Vzz's sign and axis say little.", "The remaining notes are on the crystal's structure and ground state.", "Its opposed Mn moments are equal, as in an antiferromagnet, and it counts as ferrimagnetic only because no symmetry relates their sites."]}, "run_times": {"this_property": ["r²SCAN+U single point with electric field gradients (40 atoms, 120 k-points, spin-polarised): 9.0 min on 16 vCPUs (Intel Xeon).", "r²SCAN+U single point (40 atoms, 120 k-points, spin-polarised): 19 min on 16 vCPUs (Intel Xeon).", "Together these used 7.4 vCPU-hours."]}}